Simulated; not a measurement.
{"series": "The ions of MoMe₄₋ₙClₙ, in the gas", "what_changes": "the number of Me ligands that Cl replaces, n", "about": "These values are gathered from the members' own records, and the series may have further members that aren't given here. A pair of members is compared in the methods that have both. The methods disagree on it if two put it in opposite orders, each by more than any stated margin, and it's otherwise too close to tell if one is within that margin. Signs are counted likewise. A percentage is null where the mean size is within the margin. Agreement between methods doesn't show that they're right.", "quantities": [{"quantity": "the vertical ionisation energy, in eV", "methods_and_checks": ["Single points in PySCF, in a triple-zeta basis with diffuse functions (quadruple zeta for CCSD(T)), on ωB97X-D3(BJ) structures, with a shared spin–orbit shift and, unless the value is vertical, zero-point energy. A member may never have been made. The check that follows covers only the members that are marked as within it. On 24 measured vertical ionisation energies of transition metals' compounds (d⁰ and d¹⁰ halides and oxides, metallocenes and two carbonyls), ωB97M-V is off by a mean of 0.22 eV (2.3%), which passes the limit of 5% that was set beforehand, as do its trends."], "members": [{"member": "MoMeCl3", "ωB97M-V": 8.73, "PBE0-D3(BJ)": 8.6, "r²SCAN-D4": 8.36, "B2GP-PLYP-D3(BJ)": 8.43, "CCSD(T)": 8.56}, {"member": "MoCl4", "ωB97M-V": 9.15, "PBE0-D3(BJ)": 8.98, "r²SCAN-D4": 8.7, "B2GP-PLYP-D3(BJ)": 8.69, "CCSD(T)": 8.89}], "agreement": {"margin": 0.05, "all methods": {"on_each_member's_sign": {"agree": 2, "disagree": 0}, "on_each_pair's_order": {"agree": 1, "disagree": 0}}, "PBE0-D3(BJ) against ωB97M-V": {"on_each_member's_sign": {"agree": 2, "disagree": 0}, "on_each_pair's_order": {"agree": 1, "disagree": 0}, "mean_difference": -0.15, "mean_absolute_difference_as_percent_of_the_mean_size": 1.7, "mean_absolute_difference_in_changes_between_members_as_percent_of_their_mean_size": 9.5}, "r²SCAN-D4 against ωB97M-V": {"on_each_member's_sign": {"agree": 2, "disagree": 0}, "on_each_pair's_order": {"agree": 1, "disagree": 0}, "mean_difference": -0.41, "mean_absolute_difference_as_percent_of_the_mean_size": 4.6, "mean_absolute_difference_in_changes_between_members_as_percent_of_their_mean_size": 19.0}, "B2GP-PLYP-D3(BJ) against ωB97M-V": {"on_each_member's_sign": {"agree": 2, "disagree": 0}, "on_each_pair's_order": {"agree": 1, "disagree": 0}, "mean_difference": -0.38, "mean_absolute_difference_as_percent_of_the_mean_size": 4.3, "mean_absolute_difference_in_changes_between_members_as_percent_of_their_mean_size": 38.1}, "CCSD(T) against ωB97M-V": {"on_each_member's_sign": {"agree": 2, "disagree": 0}, "on_each_pair's_order": {"agree": 1, "disagree": 0}, "mean_difference": -0.215, "mean_absolute_difference_as_percent_of_the_mean_size": 2.4, "mean_absolute_difference_in_changes_between_members_as_percent_of_their_mean_size": 21.4}}}, {"quantity": "the adiabatic ionisation energy, in eV", "methods_and_checks": ["Single points in PySCF, in a triple-zeta basis with diffuse functions (quadruple zeta for CCSD(T)), on ωB97X-D3(BJ) structures, with a shared spin–orbit shift and, unless the value is vertical, zero-point energy. A member may never have been made. Each ion has the lowest form that any start reached. Other isomers weren't searched for, and may lie lower. The check that follows covers only the members that are marked as within it. On 23 measured adiabatic ionisation energies of transition metals' compounds (small oxides, carbonyls, Cp compounds and three monofluorides), ωB97M-V is off by a mean of 0.22 eV (2.9%), which passes the limit of 5% that was set beforehand, as do its trends."], "members": [{"member": "MoMeCl3", "ωB97M-V": 8.54, "PBE0-D3(BJ)": 8.4, "r²SCAN-D4": 8.24, "B2GP-PLYP-D3(BJ)": 8.28, "CCSD(T)": 8.43}, {"member": "MoCl4", "ωB97M-V": 8.97, "PBE0-D3(BJ)": 8.8, "r²SCAN-D4": 8.61, "B2GP-PLYP-D3(BJ)": 8.61, "CCSD(T)": 8.79}], "agreement": {"margin": 0.05, "all methods": {"on_each_member's_sign": {"agree": 2, "disagree": 0}, "on_each_pair's_order": {"agree": 1, "disagree": 0}}, "PBE0-D3(BJ) against ωB97M-V": {"on_each_member's_sign": {"agree": 2, "disagree": 0}, "on_each_pair's_order": {"agree": 1, "disagree": 0}, "mean_difference": -0.155, "mean_absolute_difference_as_percent_of_the_mean_size": 1.8, "mean_absolute_difference_in_changes_between_members_as_percent_of_their_mean_size": 7.0}, "r²SCAN-D4 against ωB97M-V": {"on_each_member's_sign": {"agree": 2, "disagree": 0}, "on_each_pair's_order": {"agree": 1, "disagree": 0}, "mean_difference": -0.33, "mean_absolute_difference_as_percent_of_the_mean_size": 3.8, "mean_absolute_difference_in_changes_between_members_as_percent_of_their_mean_size": 14.0}, "B2GP-PLYP-D3(BJ) against ωB97M-V": {"on_each_member's_sign": {"agree": 2, "disagree": 0}, "on_each_pair's_order": {"agree": 1, "disagree": 0}, "mean_difference": -0.31, "mean_absolute_difference_as_percent_of_the_mean_size": 3.5, "mean_absolute_difference_in_changes_between_members_as_percent_of_their_mean_size": 23.3}, "CCSD(T) against ωB97M-V": {"on_each_member's_sign": {"agree": 2, "disagree": 0}, "on_each_pair's_order": {"agree": 1, "disagree": 0}, "mean_difference": -0.145, "mean_absolute_difference_as_percent_of_the_mean_size": 1.7, "mean_absolute_difference_in_changes_between_members_as_percent_of_their_mean_size": 16.3}}}, {"quantity": "the adiabatic electron affinity, in eV", "methods_and_checks": ["Single points in PySCF, in a triple-zeta basis with diffuse functions (quadruple zeta for CCSD(T)), on ωB97X-D3(BJ) structures, with a shared spin–orbit shift and, unless the value is vertical, zero-point energy. A member may never have been made. Each ion has the lowest form that any start reached. Other isomers weren't searched for, and may lie lower. The check that follows covers only the members that are marked as within it. On 36 measured adiabatic electron affinities of transition metals' compounds (mostly oxides and carbonyls, with only two halides), ωB97M-V is off by a mean of 0.20 eV (9.8%), which passes the limit of 12% that was set beforehand, as do its trends."], "members": [{"member": "MoMeCl3", "ωB97M-V": 2.44, "PBE0-D3(BJ)": 2.25, "r²SCAN-D4": 2.12, "B2GP-PLYP-D3(BJ)": 2.23, "CCSD(T)": 2.38}, {"member": "MoCl4", "ωB97M-V": 2.92, "PBE0-D3(BJ)": 2.69, "r²SCAN-D4": 2.51, "B2GP-PLYP-D3(BJ)": 2.66, "CCSD(T)": 2.83}], "agreement": {"margin": 0.05, "all methods": {"on_each_member's_sign": {"agree": 2, "disagree": 0}, "on_each_pair's_order": {"agree": 1, "disagree": 0}}, "PBE0-D3(BJ) against ωB97M-V": {"on_each_member's_sign": {"agree": 2, "disagree": 0}, "on_each_pair's_order": {"agree": 1, "disagree": 0}, "mean_difference": -0.21, "mean_absolute_difference_as_percent_of_the_mean_size": 7.8, "mean_absolute_difference_in_changes_between_members_as_percent_of_their_mean_size": 8.3}, "r²SCAN-D4 against ωB97M-V": {"on_each_member's_sign": {"agree": 2, "disagree": 0}, "on_each_pair's_order": {"agree": 1, "disagree": 0}, "mean_difference": -0.365, "mean_absolute_difference_as_percent_of_the_mean_size": 13.6, "mean_absolute_difference_in_changes_between_members_as_percent_of_their_mean_size": 18.8}, "B2GP-PLYP-D3(BJ) against ωB97M-V": {"on_each_member's_sign": {"agree": 2, "disagree": 0}, "on_each_pair's_order": {"agree": 1, "disagree": 0}, "mean_difference": -0.235, "mean_absolute_difference_as_percent_of_the_mean_size": 8.8, "mean_absolute_difference_in_changes_between_members_as_percent_of_their_mean_size": 10.4}, "CCSD(T) against ωB97M-V": {"on_each_member's_sign": {"agree": 2, "disagree": 0}, "on_each_pair's_order": {"agree": 1, "disagree": 0}, "mean_difference": -0.075, "mean_absolute_difference_as_percent_of_the_mean_size": 2.8, "mean_absolute_difference_in_changes_between_members_as_percent_of_their_mean_size": 6.2}}}, {"quantity": "the peak of the total cross section for ionisation by electrons, in Å²", "methods_and_checks": ["The binary-encounter-Bethe (BEB) model, on PySCF's Hartree–Fock orbitals with its threshold moved to DFT's ionisation energy, or on G₀W₀'s levels from ωB97X-D3(BJ). Both have core potentials beyond Ne. On 1 measured peak cross section of a transition metal's compound, BEB on Hartree–Fock's levels is off by 0.30 Å² (2.0%), but that is too few to judge."], "members": [{"member": "MoMeCl3", "BEB on Hartree–Fock's levels": 16.2, "BEB on G₀W₀'s levels": 18.6}, {"member": "MoCl4", "BEB on Hartree–Fock's levels": 15.7, "BEB on G₀W₀'s levels": 18.2}], "agreement": {"BEB on G₀W₀'s levels against BEB on Hartree–Fock's levels": {"on_each_member's_sign": {"agree": 2, "disagree": 0}, "on_each_pair's_order": {"agree": 1, "disagree": 0}, "mean_difference": 2.45, "mean_absolute_difference_as_percent_of_the_mean_size": 15.4, "mean_absolute_difference_in_changes_between_members_as_percent_of_their_mean_size": 20.0}}}, {"quantity": "the mean static electronic polarisability, in Å³", "methods_and_checks": ["ωB97M-V without its VV10 term, in PySCF, with all electrons in x2c-TZVPPall and diffuse functions. The polarisability is the electronic part alone, from the dipole in small static fields. The check that follows covers only the members that are marked as within it. On 16 measured polarisabilities (of hydrides, halides, three metallocenes and OsO4), ωB97M-V is off by a mean of 0.31 Å³ (3.6%), which passes the limit of 6% that was set beforehand, as do its trends."], "members": [{"member": "MoMeCl3", "ωB97M-V": 15.0}, {"member": "MoCl4", "ωB97M-V": 15.2}]}]}